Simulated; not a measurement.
{"formula": "TlUTiTe5", "space_group": "Pmma", "property": "Bader charges", "method": {"name": "r²SCAN+rVV10, with Bader's analysis of the density", "program": "our DFT code", "known_error": "In our tests on over 100 crystals, our DFT code's and VASP's mean charges of an element differed by 0.01 e in the median, and by about 0.3 e at most, in perchlorates, where our DFT code's match a calculation with all the electrons."}, "notes": ["Sites are numbered by element in the order of the structure's list, and are given only where an element's atoms differ by 0.05 e or more.", "A Bader charge is not an oxidation state: in a salt it's usually smaller, and in an alloy it also counts how the atoms share the space.", "Our own script averages the atoms' charges, and gives any maximum of the density on a bond between two like atoms of a non-metal or metalloid to those atoms.", "Electrons between the atoms, as in an electride, count as an atom's unless the density has a maximum there.", "The values leave out spin–orbit coupling.", "The remaining notes are on the crystal's structure and ground state.", "A partly filled 5f shell has several states in r²SCAN, and a calculation can end in one that is up to 0.1 eV per atom above the lowest, with another gap and another ranking of the magnetic orders. In our tests, r²SCAN's volumes for metals with moments on uranium ran from 4% too small to 7% too large.", "DFT can miss strong correlation in the 5f bands of uranium, so the real states at the Fermi level may be quite different.", "r²SCAN+rVV10 can give a metal moments that are too large, or that the real one lacks, and can choose the wrong order."], "caution": "The crystal's structure or ground state is in some doubt; see the notes after the results.", "values": {"mean_charges_e": {"Tl": 0.59, "U": 1.67, "Ti": 1.41, "Te": -0.73}, "charges_of_unlike_sites_e": {"Te1": -0.91, "Te2": -0.56, "Te3": -0.83}, "mean_basin_volumes_Å3": {"Tl": 33.5, "U": 21.7, "Ti": 10.9, "Te": 37.5}}, "structure": {"cell": {"a": 6.106, "b": 8.083, "c": 10.27}, "sites": [["Tl", "2e", 0.25, 0, 0.2468], ["U", "2f", 0.25, 0.5, 0.6742], ["Ti", "2b", 0, 0.5, 0], ["Te", "2f", 0.25, 0.5, 0.2256], ["Te", "4h", 0, 0.2382, 0.5], ["Te", "4k", 0.25, 0.2445, 0.8948]], "relaxed_in": "r²SCAN+rVV10", "starting_structure": "a calculated one, made by putting other elements into a structure from the Materials Project or the Crystallography Open Database and relaxing it with the learned potential PET-OMat"}, "ground_state": {"method": "r²SCAN+rVV10", "program": "our DFT code", "energy_above_hull_meV_per_atom": 34, "magnetic_order": "antiferromagnetic", "kind_of_order_is_decided_in_this_method": false}, "notes_on_the_results": {"notes": ["The remaining notes are on the crystal's structure and ground state.", "The ground state's moments on uranium are the spins alone, without the orbital moments that spin–orbit coupling brings. The real moments on uranium, and their order, may be quite different, and in many such metals they vanish.", "The magnetic order is undecided, since the lowest states are too close to rank with confidence."]}, "run_times": {"this_property": ["Our DFT code, r²SCAN+rVV10 single point with Bader charges (32 atoms, 96 k-points, spin-polarised): 5.5 min on 16 vCPUs (Intel Xeon)."]}}